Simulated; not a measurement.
{"formula": "KV2O4(IO3)3", "space_group": "Ima2", "property": "relaxed structure and ground state", "method": {"name": "revPBE", "program": "dft", "in_general": "The crystal is relaxed with density functional theory in a plane-wave PAW code, using revPBE, a GGA functional, with spin. DFT starts from a learned potential's guess (PET-MAD or PET-OMat) where that lies near the starting structure, and from the starting structure too where the guess goes far. A few collinear magnetic orders are tried wherever a moment survives, and the relaxation keeps the starting symmetry unless such an order lowers it. All this is at 0 K, for perfectly ordered crystals, without zero-point energy, spin–orbit coupling, a Hubbard U or long-range dispersion forces."}, "structure": {"cell": {"a": 13.899, "b": 11.436, "c": 8.751}, "sites": [["K", "4b", 0.25, 0.0843, 0.0171], ["V", "8c", 0.1294, 0.0212, 0.4583], ["I", "4b", 0.25, 0.6952, 0.1929], ["I", "8c", 0.0171, 0.235, 0.239], ["O", "4a", 0, 0, 0.4789], ["O", "4b", 0.25, 0.5124, 0.8842], ["O", "4b", 0.25, 0.636, 0.3836], ["O", "8c", 0.0412, 0.178, 0.9076], ["O", "8c", 0.1075, 0.1105, 0.2651], ["O", "8c", 0.098, 0.6631, 0.7802], ["O", "8c", 0.1454, 0.6131, 0.109], ["O", "8c", 0.1492, 0.1271, 0.5747]], "relaxed_in": "revPBE", "starting_structure": "a measured one from the Crystallography Open Database", "before_relaxation": {"space_group": "Ima2", "cell": {"a": 14.136, "b": 10.201, "c": 8.064}, "sites": [["K", "4b", 0.25, 0.1102, 0], ["V", "8c", 0.1285, 0.0163, 0.4576], ["I", "4b", 0.25, 0.7178, 0.2138], ["I", "8c", 0.0088, 0.2446, 0.2306], ["O", "4a", 0, 0, 0.5167], ["O", "4b", 0.25, 0.5158, 0.8722], ["O", "4b", 0.25, 0.6489, 0.4195], ["O", "8c", 0.0384, 0.1574, 0.9034], ["O", "8c", 0.0968, 0.111, 0.2551], ["O", "8c", 0.0973, 0.6564, 0.8021], ["O", "8c", 0.1522, 0.6196, 0.1287], ["O", "8c", 0.1542, 0.1411, 0.5747]]}}, "values": {"volume_Å3_per_atom": 18.3, "density_g_per_cm3": 3.48, "formation_energy_eV_per_atom": -1.035, "band_gap_eV": 1.87, "least_direct_gap_eV": 1.87, "magnetic_order": "none"}, "measured": ["Measured at an unlisted temperature: a = 14.136 Å, b = 10.201 Å and c = 8.064 Å (Sun et al., Journal of the American Chemical Society, 2011; COD 4105915). The relaxed volume is 19.6% larger. In the measured cell, the relaxed fractional coordinates put the farthest atom 0.32 Å from its measured place."], "notes_on_the_results": {"notes": ["Relaxed KV₂O₄(IO₃)₃: space group Ima2, 38 atoms in the primitive cell, 18.30 Å³ per atom, 3.48 g/cm³", "Neighbours: K has 5 O (1 at 2.78, 2 at 2.95 and 2 at 3.24 Å) [1 more O at 3.40 Å]. V has 6 O (1 at 1.61, 4 at 1.82 to 2.04 and 1 at 2.66 Å). I1 and I2 have 3 O at 1.80 to 1.91 Å [IO₃ trigonal pyramid]. O1 has 2 V at 1.82 Å (169° apart). O2 has 2 V at 1.84 Å (132° apart). O3 has 1 I at 1.80 Å and 1 K at 2.78 Å. O4 has 1 I at 1.81 Å and 1 K at 3.24 Å. O5 has 1 I at 1.91 Å, 1 V at 2.00 Å (I–O–V 126°) and 1 K at 2.95 Å. O6 has 1 I at 1.83 Å and 1 V at 2.66 Å (I–O–V 128°). O7 has 1 I at 1.88 Å and 1 V at 2.04 Å (I–O–V 136°). O8 has 1 V at 1.61 Å. The shortest V–V distance is 3.35 Å.", "Formation energy: −1.035 eV per atom, from bcc K (space group Im-3m), bcc V (space group Im-3m), solid I₂ (space group Cmce) and O₂ molecules.", "Magnetism: no moments survive from a start with parallel spins.", "Band gap (revPBE): 1.87 eV, direct, at a point near k = (0.63, 0, 0). Here k is in the reciprocal axes of the conventional cell."]}, "run_times": {"this_calculation": ["The learned potential PET-OMat, first guess at the structure, which DFT may not use (38 atoms): 9 s on 4 vCPUs (Intel Xeon).", "revPBE single point (38 atoms, 3×3×3 k-mesh, spin-polarised): 92 s on 4 vCPUs (AMD EPYC).", "revPBE relaxation, 3 runs (38 atoms): from 19 s (16 k-points, 8 steps) to 31 s (3×3×3 k-mesh, 12 steps) on 16 vCPUs (AMD EPYC), summing to 69 s.", "revPBE single point with band energies, 2 runs (38 atoms, 16 k-points): 12 s (bands at 15 k-points) and 27 s (bands at 48 k-points) on 16 vCPUs (AMD EPYC).", "Together these used 36 vCPU-minutes."]}}